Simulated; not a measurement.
{"formula": "Cs4PbO3", "space_group": "P2_1", "property": "band gap", "method": {"name": "HSE06, without phonons or spin–orbit coupling, but for the values that name the coupling", "program": "dft", "known_error": "In our tests on 150 semiconductors to which it gave 1 to 4 eV, HSE06 missed the measured gap by 0.3 eV on average, and was up to about 1 eV too narrow in ionic ones."}, "notes": ["HSE06's band edges were sought on its k-mesh, at points where the ground state's bands lie at or near their edges, and where its own levels pointed to a narrower gap. So a place that symmetry doesn't fix is usually taken from those bands, and is only rough.", "The change that spin–orbit coupling makes to the gap is from HSE06 made self-consistent with it.", "Coordinates of k are in the reciprocal axes of the conventional cell.", "The remaining notes are on the crystal's structure and ground state.", "A real form can lie above another if it is made at high pressure or temperature. DFT can also misrank two forms, as r²SCAN puts rutile above anatase, and hcp Co above bcc."], "caution": "The crystal's structure or ground state is in some doubt; see the notes after the results.", "values": {"band_gap_eV": 2.87, "gap_type": "indirect, but nearly direct", "valence_top_at": "near k = (0.49, 0.4, 0.03)", "conduction_bottom_at": "zone-boundary point k = (0.5, 0, −0.5)", "least_direct_gap_eV": 2.9, "least_direct_gap_at": "near k = (0.5, 0.25, 0)", "band_gap_with_spin_orbit_eV": 2.89, "least_direct_gap_with_spin_orbit_eV": 2.91}, "structure": {"cell": {"a": 11.53, "b": 7.187, "c": 11.812, "beta": 111.19}, "sites": [["Cs", "2a", 0.0377, -0.0214, 0.4272], ["Cs", "2a", 0.0085, 0.2105, 0.9087], ["Cs", "2a", 0.1613, 0.5, 0.396], ["Cs", "2a", 0.1887, 0.822, 0.8232], ["Cs", "2a", 0.3292, 0.5731, 0.1504], ["Cs", "2a", 0.364, 0.8721, 0.6179], ["Cs", "2a", 0.4543, 0.0783, 0.0822], ["Cs", "2a", 0.4725, 0.3713, 0.5994], ["Pb", "2a", 0.2124, 0.0764, 0.226], ["Pb", "2a", 0.2532, 0.3162, 0.7843], ["O", "2a", 0.1025, 0.1334, 0.67], ["O", "2a", 0.2081, 0.9503, 0.0564], ["O", "2a", 0.2501, 0.5318, 0.6543], ["O", "2a", 0.2483, 0.8206, 0.3301], ["O", "2a", 0.3932, 0.2072, 0.2946], ["O", "2a", 0.4212, 0.1654, 0.8018]], "relaxed_in": "r²SCAN+rVV10", "starting_structure": "a measured one from the Crystallography Open Database"}, "ground_state": {"method": "r²SCAN+rVV10", "program": "dft", "energy_above_hull_meV_per_atom": 26, "band_gap_eV": 2.27, "band_gap_with_spin_orbit_eV": 2.29, "magnetic_order": "none"}, "notes_on_the_results": {"notes": ["The remaining notes are on the crystal's structure and ground state.", "The crystal's relaxation moved far from the starting structure.", "The crystal lies 26 meV per atom above another structure of this formula, one built by analogy with a form of Cs₄SnO₃, in space group P-1."]}, "run_times": {"this_property": ["HSE06 single point with band energies, 2 runs (32 atoms): 46 s (9 k-points, bands at 4 k-points) and 80 s (12 k-points, bands at 8 k-points) on 32 vCPUs (AMD EPYC).", "HSE06+SOC single point with band energies (32 atoms, 9 k-points, bands at 4 k-points): 8.9 min on 32 vCPUs (AMD EPYC).", "Together these used 5.8 vCPU-hours."]}}